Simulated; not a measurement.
{"formula": "Hf6Rh7Al16", "space_group": "Fm-3m", "property": "relaxed structure and formation energy", "method": {"name": "r²SCAN", "program": "dft", "known_error": "On alloys and other crystals with few anions or none in our tests, it missed measured formation enthalpies by 0.05 eV per atom and volumes by 1.5% on average. Its competing phases and elements may have used one too. Put on one zero, their energies agreed within 0.13 meV per atom in nine of ten, but about one magnetic run in fifty ended in another state."}, "notes": ["A learned potential took the relaxation's first steps, and DFT finished it. No distortion of lower symmetry was looked for, except any that an order of spins or orbitals brings, so the crystal may be unstable against one.", "The values with spin–orbit coupling rest on a further run, with no atom moved. All the others leave it out.", "The hull is built from a list of measured and predicted phases of these elements, in the same method. Most of those were relaxed by a learned potential and then loosely by DFT, which in a few left the potential's cell as it was.", "In our tests the cohesive energies of 22 transition metals missed by 0.4 eV per atom on average, and a compound carries its elements' errors in proportion.", "The states at the Fermi level are averaged over about 0.1 eV.", "A label such as Rh1 counts that element's sites, in the structure's order.", "The formation energy is relative to hcp Hf, fcc Rh and fcc Al.", "Our list of phases has no other structure of this formula, so none was compared."], "values": {"formation_energy_eV_per_atom": -0.862, "energy_above_hull_meV_per_atom": 0, "cohesive_energy_eV_per_atom": 5.47, "band_gap_eV": 0.0, "states_at_fermi_level_per_eV_per_atom": 0.55, "unenhanced_sommerfeld_coefficient_mJ_per_K2_per_mol_of_atoms": 1.29, "density_g_per_cm3": 8.1, "volume_Å3_per_atom": 15.72, "magnetic_order": "none", "formation_energy_with_spin_orbit_eV_per_atom": -0.861, "band_gap_with_spin_orbit_eV": 0.0, "states_at_fermi_level_with_spin_orbit_per_eV_per_atom": 0.53, "dimensions_of_bonding": 3, "is_polar": false, "nearest_neighbours_Å": {"Rh–Al": 2.49, "Hf–Al": 2.83}, "neighbours": {"Hf": "8 Al (4 at 2.83 and 4 at 3.14 Å), 4 Rh at 3.15 Å and 4 Hf at 3.22 Å", "Rh1": "8 Al at 2.53 Å [cube]", "Rh2": "8 Al (4 at 2.49 and 4 at 2.69 Å) and 4 Hf at 3.15 Å [icosahedron]", "Al1": "4 Rh (1 at 2.53 and 3 at 2.69 Å), 6 Al (3 at 2.76 and 3 at 2.92 Å) and 3 Hf at 3.14 Å", "Al2": "3 Rh at 2.49 Å, 6 Al (3 at 2.76 and 3 at 3.00 Å) and 3 Hf at 2.83 Å [icosahedron]"}, "lowest_mixture_of_other_formulas": [{"formula": "Hf2RhAl3", "space_group": "P6_3/mmc", "share_of_atoms": 0.466, "formation_energy_eV_per_atom": -0.742, "structure_is_from": "Alexandria"}, {"formula": "Hf2Rh3Al9", "space_group": "C2/c", "share_of_atoms": 0.362, "formation_energy_eV_per_atom": -0.802, "structure_is_from": "Alexandria"}, {"formula": "RhAl", "space_group": "Pm-3m", "share_of_atoms": 0.172, "formation_energy_eV_per_atom": -1.167, "structure_is_from": "the Materials Project"}], "energy_above_that_mixture_meV_per_atom": -25}, "structure": {"cell": {"a": 12.216}, "sites": [["Hf", "24e", 0.3137, 0, 0], ["Rh", "4a", 0, 0, 0], ["Rh", "24d", 0, 0.25, 0.25], ["Al", "32f", 0.1195, 0.1195, 0.1195], ["Al", "32f", 0.3369, 0.3369, 0.3369]], "relaxed_in": "r²SCAN", "before_relaxation": {"source": "a calculated one from the Materials Project", "space_group": "Fm-3m", "cell": {"a": 12.205}, "sites": [["Hf", "24e", 0.3139, 0, 0], ["Rh", "4a", 0, 0, 0], ["Rh", "24d", 0, 0.25, 0.25], ["Al", "32f", 0.1194, 0.1194, 0.1194], ["Al", "32f", 0.3368, 0.3368, 0.3368]]}}, "notes_on_the_results": {"notes": ["The relaxed crystal is itself among the listed phases, one from the Materials Project, and the Materials Project or the COD lists a sample in its space group.", "No lower state came from starting with parallel or opposed spins. The first, coarse run had moments, which died in the relaxation."]}, "run_times": {"relaxation_and_ground_state": ["r²SCAN single point, 5 runs (29 atoms): from 16 s (4×4×4 k-mesh, light settings) to 35 s (4×4×4 k-mesh, spin-polarised, light settings) on 4 vCPUs (AMD EPYC), summing to 2.3 min.", "r²SCAN single point, 6 runs: from 10 s (29 atoms, 6×6×6 k-mesh) to 59 s (58 atoms, 32 k-points, spin-polarised, light settings) on 16 vCPUs (AMD EPYC), summing to 3.5 min.", "r²SCAN relaxation, 2 runs (29 atoms, 5×5×5 k-mesh, spin-polarised, 4 steps): 23 to 25 s each on 16 vCPUs (AMD EPYC).", "r²SCAN single point with band energies (29 atoms, 5×5×5 k-mesh, bands at 29 k-points): 12 s on 16 vCPUs (AMD EPYC).", "r²SCAN single point with density of states (29 atoms, 4×4×4 k-mesh, 8×8×8 k-mesh for the density of states): 13 s on 16 vCPUs (AMD EPYC).", "r²SCAN+SOC single point with density of states (29 atoms, 4×4×4 k-mesh, 8×8×8 k-mesh for the density of states): 50 s on 16 vCPUs (AMD EPYC).", "Together these used 98 vCPU-minutes."]}}